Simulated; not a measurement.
{"formula": "YbBi2S4", "space_group": "Pnma", "property": "Bader charges", "method": {"name": "r²SCAN, with Bader's analysis of the density", "program": "our DFT code", "known_error": "In our tests on over 100 crystals, our DFT code's and VASP's mean charges of an element differed by 0.01 e in the median, and by about 0.3 e at most, in perchlorates, where our DFT code's match a calculation with all the electrons."}, "notes": ["Sites are numbered by element in the order of the structure's list, and are given only where an element's atoms differ by 0.05 e or more.", "A Bader charge is not an oxidation state: in a salt it's usually smaller, and in an alloy it also counts how the atoms share the space.", "Our own script averages the atoms' charges, and gives any maximum of the density on a bond between two like atoms of a non-metal or metalloid to those atoms.", "The values leave out spin–orbit coupling.", "The remaining notes are on the crystal's structure and ground state.", "r²SCAN binds trivalent Yb too weakly, by about 0.6 eV for each Yb atom beyond its usual error, and divalent YbCl₂ by 0.4, in our tests against measurement.", "r²SCAN puts ytterbium's filled 4f states too high, so the real gap may be much wider than r²SCAN's.", "With spin–orbit coupling a gap in r²SCAN is usually too narrow, so it needn't be nearer the real one than the gap without."], "structure": {"cell": {"a": 11.772, "b": 3.96, "c": 14.359}, "sites": [["Yb", "4c", 0.2355, 0.25, 0.1477], ["Bi", "4c", 0.3866, 0.25, 0.4057], ["Bi", "4c", 0.437, 0.25, 0.8914], ["S", "4c", 0.1826, 0.25, 0.5166], ["S", "4c", 0.2504, 0.25, 0.7919], ["S", "4c", 0.4411, 0.25, 0.5922], ["S", "4c", 0.4694, 0.25, 0.2068]], "relaxed_in": "r²SCAN", "starting_structure": "a calculated one from the Materials Project"}, "values": {"mean_charges_e": {"Yb": 1.62, "Bi": 1.32, "S": -1.07}, "charges_of_unlike_sites_e": {"S1": -1.16, "S2": -1.07, "S3": -1.05, "S4": -0.99}, "mean_basin_volumes_Å3": {"Yb": 16.4, "Bi": 22.2, "S": 26.6}}, "ground_state": {"method": "r²SCAN", "program": "our DFT code", "energy_above_hull_meV_per_atom": 58, "magnetic_order": "none"}, "notes_on_the_results": {"notes": ["The remaining notes are on the crystal's structure and ground state.", "Spin–orbit coupling takes the ground state's density of states at the Fermi level from 0.00 to 2.72 per eV per atom."]}, "run_times": {"this_property": ["Our DFT code, r²SCAN single point with Bader charges (28 atoms, 56 k-points): 37 s on 16 vCPUs (AMD EPYC)."]}}